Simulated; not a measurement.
{"formula": "Ca2V(PO4)(P2O7)", "space_group": "P2_1/c", "property": "magnetic ordering temperature, exchange couplings and magnons", "method": {"name": "r²SCAN+U (U = 1 eV on V) fit to collinear orders' energies, with a classical Monte Carlo", "program": "The DFT code and UppASD 6.0.2", "known_error": "On oxides and fluorides with a U it was mostly too low, and came within a quarter of the measured ordering temperature for 7 of 9 in our first test but only 1 of 11 in a second, where it gave 0.1 to 2 times the measured one, and it was far too high for a ferromagnetic iodide."}, "notes": ["These values belong to the calculated collinear order, which may well not be the real one, and another order would have others.", "The couplings are from the energies of collinear orders, with the relaxed crystal held. 14 runs were made, in cells of up to 136 atoms. The k-meshes have 6 to 12 points.", "The Curie–Weiss temperature is much rougher than an ordering temperature, and can have the wrong sign where couplings compete.", "A coupling's neighbours are the number of such pairs that an atom of its first site has, on average.", "With the same couplings, quantum spins S would have mean-field and Curie–Weiss temperatures (S + 1)/S times as large as these classical ones.", "With a U the couplings and magnons may still be too strong. Classical spins order too low, which can hide that in the temperature.", "The remaining notes are on the crystal's structure and ground state.", "In our tests on oxides, the gap in r²SCAN with a U missed measured ones by 0.5 eV on average, and was about as often too wide as too narrow.", "r²SCAN+U can choose the wrong magnetic order, or give one to a crystal that really has none."], "caution": "The crystal's structure or ground state is in some doubt; see the notes after the results.", "structure": {"cell": {"a": 6.407, "b": 6.64, "c": 19.055, "beta": 99.13}, "sites": [["Ca", "4e", 0.1664, 0.1469, 0.0779], ["Ca", "4e", 0.1678, 0.0089, 0.7716], ["V", "4e", 0.446, 0.6457, 0.1225], ["P", "4e", 0.0716, 0.1573, 0.4112], ["P", "4e", 0.3156, 0.5085, 0.7264], ["P", "4e", 0.3292, 0.7031, 0.9509], ["O", "4e", 0.027, 0.1714, 0.9584], ["O", "4e", 0.1314, 0.558, 0.126], ["O", "4e", 0.1743, 0.6652, 0.7523], ["O", "4e", 0.1844, 0.1786, 0.2036], ["O", "4e", 0.1914, 0.5076, 0.9651], ["O", "4e", 0.1894, 0.6603, 0.4019], ["O", "4e", 0.226, 0.2082, 0.3603], ["O", "4e", 0.4093, 0.7206, 0.5256], ["O", "4e", 0.4057, 0.5785, 0.6586], ["O", "4e", 0.4811, 0.1272, 0.5829], ["O", "4e", 0.4844, 0.5381, 0.2193]], "relaxed_in": "r²SCAN+U (U = 1 eV on V)", "starting_structure": "a measured one from the Crystallography Open Database"}, "values": {"curie_temperature_K": 1.1, "mean_field_temperature_K": 1.9, "curie_weiss_temperature_K": 1.9, "model_keeps_the_order": true, "magnon_bandwidth_meV": 0.97, "spin_wave_stiffness_meV_Å2": 1.8, "exchange_stiffness_pJ_per_m": 0.01, "mean_spins_with_what_they_induce_μB": {"V": 2.0}, "chief_couplings": [{"pair": "V–V", "distance_Å": 5.2, "neighbours": 1, "J_meV": 0.22}, {"pair": "V–V", "distance_Å": 5.84, "neighbours": 2, "J_meV": 0.02}, {"pair": "V–V", "distance_Å": 6.41, "neighbours": 2, "J_meV": 0.11}, {"pair": "V–V", "distance_Å": 6.64, "neighbours": 2, "J_meV": 0.01}, {"pair": "V–V", "distance_Å": 6.74, "neighbours": 1, "J_meV": 0.02}, {"pair": "V–V", "distance_Å": 7.05, "neighbours": 1, "J_meV": 0.01}]}, "ground_state": {"method": "r²SCAN+U", "program": "dft", "energy_above_hull_meV_per_atom": 0, "magnetic_order": "ferromagnetic", "kind_of_order_is_decided_in_this_method": false}, "notes_on_the_results": {"notes": ["They are fitted to E = −Σ J e·e over pairs of unit vectors, so a positive J favours parallel spins. There are 7 couplings, out to 8.3 Å, which take in those of longer bonds. Of the couplings, 1 is too small to tell from none, and taken as none. The fit misses the energies by 0.00 meV per spin, where those energies span 0.49 meV per spin.", "All of one atom's couplings add up to: V +0.50 meV.", "In the model this order is stable against every small turn, so no spiral, canting or other order lies lower.", "The magnons are from linear spin-wave theory without anisotropy. Their stiffness is the geometric mean of three principal values that run from 0.78 to 4.5 meV Å².", "The remaining notes are on the crystal's structure and ground state.", "The magnetic order is undecided, since the lowest states are too close to rank with confidence."]}, "run_times": {"this_property": ["r²SCAN+U single point, 14 runs (spin-polarised): from 32 s (68 atoms, 12 k-points) to 89 s (136 atoms, 9 k-points) on 16 vCPUs (AMD EPYC), summing to 15 min.", "UppASD, classical Heisenberg Monte Carlo temperature scan with the model's ground state and spin waves (4 spins and 18 couplings per cell, supercells of some thousands of spins): 26 s on 16 vCPUs (AMD EPYC).", "Together these used 4.1 vCPU-hours."]}}